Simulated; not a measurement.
{"material": "ZrRh₃ on Ge(001)", "family": "metallic compounds on silicon and germanium", "design": {"semiconductor": "Ge", "face": "(001)", "contact": "ZrRh3"}, "name": "ZrRh₃ on Ge(001)", "semiconductor": "Ge", "semiconductor_face": "(001)", "contact": "ZrRh3", "contact_structure": "relaxed from COD 1539035", "contact_space_group": "Pm-3m", "spin": "none, so any magnetic order is left out", "terminating_element": null, "segregated_element": null, "method": "Periodic cells of alternating semiconductor and contact, each with two interfaces and its own orientation of the contact, which takes the strain. The learned potential PET-MAD chose each cell's endings and arrangement. Our DFT code then relaxed all but the semiconductor's middle in r²SCAN (PAW, 480 eV). A barrier joins r²SCAN's Fermi level to the bulk's HSE06 band edges through the electrostatic potential in that middle, with spin–orbit coupling in the valence edge. It and the interface energy are means of the cell's two interfaces. The interface energy is against the bulk semiconductor and the strained contact, whose strain energy is the learned potential's, at the chemical potentials given, which are in the middle of any range that is left free, and against the pure element for any added atoms. That with no reservoir has each cell at the potentials that favour it least, of those that the two crystals allow. A relaxation has settled once its forces are under 0.12 eV/Å and the next step promises under 0.03 eV, or once they are under 0.35 eV/Å and two steps have gained under 0.03 eV.", "check_against_measurements": {"summary": "This method failed its comparison with measurements on such contacts. Against published barriers of 12 compound contacts on Si and Ge, half of them sputtered nitrides and most with one reading, it was 0.30 eV off (root mean square). The difference between two contacts was 0.36 eV off, which is worse than the 0.26 eV of predicting none, and had the right sign in only 7 of 18 pairs that differ by 0.2 eV or more. Three of the nitrides, including the worst miss, had an amorphous layer at the interface, which the calculation lacks, but it fails without them too. SiGe and interface energies are unchecked. So these values are this method's, and aren't known to be a real contact's.", "properties": {}}, "known_limit": "In the comparison with measurements, six of the seven contacts on Ge whose electron barriers were calculated under 0.35 eV measure 0.49 to 0.60 eV. So a low calculated electron barrier on Ge, or a high one for holes, is probably not a real contact's.", "notes": ["every interface is clean and at 0 K; the search lets the outer 3 to 4 Å of each crystal mix, which for a reactive metal can take up most or all of the contact, as that may be only 11 Å thick", "the search is short and can miss the lowest arrangement, and the barriers have no image lowering or band bending", "the k-mesh is shifted to leave out the zone's centre, so states at a band's very edge aren't sampled; a negative barrier means that the Fermi level lies in the band, and its size is rough", "VASP supplied the band edges' small steps from the k-mesh to the true extrema, and the spin–orbit shift"], "caution": "Some of these results are doubtful; see the notes after them.", "electron_barrier_eV": 0.61, "hole_barrier_eV": 0.04, "hse06_band_gap_eV": 0.65, "interface_energy_J_per_m2": 0.15, "interface_energy_with_no_reservoir_J_per_m2": 0.35, "values_are": "means over the cells", "cells_without_a_result": 0, "barrier_standard_error_eV": 0.08, "barrier_standard_error_is": "from the 0.14 eV by which such a contact's cells usually scatter", "chemical_potentials_against_the_elements_eV": {"Ge": 0.0, "Zr": -1.49, "Rh": -0.5}, "cells": [{"contact_face": "(100)", "contact_strains_percent": [2.1, 2.1], "area_angstrom2": 80.5, "formula": "Ge80Rh53Zr17", "electron_barrier_eV": 0.59, "hole_barrier_eV": 0.06, "interface_energy_J_per_m2": 0.1, "depth_of_the_deepest_atom_whose_bonding_differs_from_the_bulks_angstrom": 4.3, "k_mesh": [4, 4, 1], "largest_force_eV_per_angstrom": 0.06, "relaxation_settled": true, "thickest_mixed_layer_angstrom": 3.0, "contact_atoms": 70, "contact_atoms_over_3.6_angstrom_from_the_semiconductors": 33, "structure_from_the_learned_potential": {"lattice_angstrom": [[4.013, 8.027, 0.0], [-8.027, 4.013, 0.0], [0.92, 1.179, 35.185]], "species": ["Zr", "Zr", "Rh", "Rh", "Rh", "Rh", "Zr", "Zr", "Zr", "Rh", "Ge", "Ge", "Rh", "Rh", "Ge", "Rh", "Ge", "Ge", "Rh", "Ge", "Rh", "Rh", "Rh", "Ge", "Ge", "Ge", "Ge", "Ge", "Rh", "Ge", "Ge", "Ge", "Ge", "Ge", "Ge", "Ge", "Ge", "Ge", "Ge", "Ge", "Ge", "Ge", "Ge", "Ge", "Ge", "Ge", "Ge", "Ge", "Ge", "Ge", "Ge", "Ge", "Ge", "Ge", "Ge", "Ge", "Ge", "Ge", "Ge", "Ge", "Ge", "Ge", "Ge", "Ge", "Ge", "Ge", "Ge", "Ge", "Ge", "Ge", "Ge", "Ge", "Ge", "Ge", "Ge", "Ge", "Ge", "Ge", "Ge", "Ge", "Ge", "Ge", "Ge", "Ge", "Ge", "Ge", "Ge", "Ge", "Ge", "Ge", "Zr", "Zr", "Ge", "Ge", "Ge", "Ge", "Ge", "Ge", "Ge", "Ge", "Rh", "Rh", "Rh", "Rh", "Rh", "Rh", "Rh", "Rh", "Rh", "Rh", "Rh", "Rh", "Rh", "Rh", "Rh", "Zr", "Zr", "Zr", "Zr", "Zr", "Rh", "Rh", "Rh", "Rh", "Rh", "Rh", "Rh", "Rh", "Rh", "Rh", "Zr", "Zr", "Zr", "Zr", "Zr", "Rh", "Rh", "Rh", "Rh", "Rh", "Rh", "Rh", "Rh", "Rh", "Rh", "Rh", "Rh", "Rh", "Rh", "Rh"], "cartesian_positions_angstrom": [[2.572, 5.188, -14.505], [-6.309, 3.577, -14.347], [-5.936, 6.488, -14.371], [-2.734, 8.825, -14.291], [-3.542, 3.242, -14.263], [2.964, 8.038, -14.243], [-0.006, 8.524, -14.248], [-3.125, 5.998, -14.19], [-0.715, 2.868, -14.166], [-0.199, 5.7, -14.055], [1.624, 6.919, -12.533], [-5.486, 7.541, -12.226], [-1.239, 10.116, -12.156], [-2.244, 1.542, -12.125], [0.194, 0.458, -12.111], [-5.287, 5.038, -12.129], [-2.621, 7.958, -12.034], [-3.25, 3.76, -11.937], [-4.185, 9.967, -11.908], [-0.656, 4.831, -11.755], [-0.38, 7.265, -11.341], [0.429, 2.705, -11.181], [-2.717, 5.776, -10.581], [0.049, 9.406, -10.216], [2.214, 6.219, -9.995], [-2.538, 10.224, -9.959], [-5.175, 5.92, -9.841], [-1.524, 2.084, -9.729], [-3.969, 8.224, -9.461], [1.373, 4.016, -9.256], [-1.617, 7.473, -9.101], [-2.183, 4.228, -8.669], [-6.043, 4.077, -8.426], [2.186, 8.063, -8.386], [-0.101, 4.106, -7.238], [0.004, 7.955, -7.2], [-4.06, 8.04, -7.142], [-4.021, 3.943, -7.084], [-7.953, 4.049, -6.934], [-0.016, 9.964, -5.705], [-4.023, 6.014, -5.72], [-4.003, 9.998, -5.654], [-0.002, 2.12, -5.692], [0.017, 6.017, -5.7], [2.007, 6.02, -4.257], [-2.007, 2.007, -4.257], [-2.007, 6.02, -4.257], [-2.007, 10.033, -4.257], [-6.02, 6.02, -4.257], [2.007, 8.027, -2.838], [-2.007, 4.013, -2.838], [-2.007, 8.027, -2.838], [-6.02, 4.013, -2.838], [-6.02, 8.027, -2.838], [-4.013, 8.027, -1.419], [0.0, 0.0, -1.419], [0.0, 4.013, -1.419], [0.0, 8.027, -1.419], [-4.013, 4.013, -1.419], [-4.013, 10.033, 0.0], [0.0, 2.007, 0.0], [0.0, 6.02, 0.0], [0.0, 10.033, 0.0], [-4.013, 6.02, 0.0], [-2.007, 6.02, 1.419], [-2.007, 10.033, 1.419], [-6.02, 6.02, 1.419], [2.007, 6.02, 1.419], [-2.007, 2.007, 1.419], [-2.007, 8.027, 2.838], [-6.02, 4.013, 2.838], [-6.02, 8.027, 2.838], [2.007, 8.027, 2.838], [-2.007, 4.013, 2.838], [0.0, 4.013, 4.257], [0.0, 8.027, 4.257], [-4.013, 4.013, 4.257], [-4.013, 8.027, 4.257], [0.0, 0.0, 4.257], [0.066, 6.073, 5.601], [-0.04, 10.03, 5.698], [-4.045, 5.969, 5.692], [-4.096, 10.071, 5.777], [0.02, 1.936, 5.815], [-1.516, 4.093, 7.767], [1.844, 6.865, 7.09], [-2.037, 10.636, 7.082], [-2.124, 1.533, 7.184], [-5.945, 5.163, 7.177], [-1.944, 6.344, 6.864], [-4.567, 10.377, 9.284], [-2.176, 7.218, 9.43], [0.194, 3.999, 9.684], [-0.193, 1.113, 9.683], [-2.942, 1.577, 9.703], [-5.42, 4.919, 9.693], [-4.968, 7.674, 9.668], [-2.601, 4.427, 9.921], [0.611, 6.798, 9.646], [-1.814, 10.005, 9.683], [-4.241, 3.179, 11.131], [-1.374, 2.753, 11.256], [2.228, 7.964, 11.197], [-0.585, 8.419, 11.217], [-6.632, 6.442, 11.176], [-3.822, 6.07, 11.245], [-0.979, 5.644, 11.299], [-6.996, 3.588, 11.19], [1.818, 5.224, 11.174], [-3.404, 8.85, 11.281], [-2.611, 4.406, 13.216], [-0.167, 1.17, 13.215], [-1.779, 10.035, 13.236], [0.632, 6.828, 13.23], [-5.007, 7.635, 13.222], [-2.994, 1.615, 13.279], [-2.186, 7.234, 13.287], [-5.414, 4.806, 13.281], [-4.605, 10.439, 13.271], [0.225, 4.0, 13.296], [-3.802, 6.016, 15.163], [1.816, 5.217, 15.172], [-0.576, 8.43, 15.163], [-6.998, 3.606, 15.182], [-1.39, 2.808, 15.158], [-0.991, 5.613, 15.158], [-3.4, 8.824, 15.174], [2.228, 8.029, 15.169], [-4.186, 3.209, 15.176], [-6.614, 6.421, 15.167], [-2.175, 7.198, 17.075], [-4.619, 10.437, 17.078], [-2.983, 1.602, 17.095], [-5.392, 4.835, 17.071], [0.194, 4.018, 17.093], [-2.57, 4.411, 17.118], [-5.013, 7.622, 17.095], [0.601, 6.827, 17.097], [-1.78, 10.004, 17.086], [-0.196, 1.223, 17.094], [-3.774, 6.019, 19.031], [1.758, 5.238, 19.021], [-0.584, 8.396, 19.067], [-6.995, 3.627, 18.954], [-1.369, 2.814, 19.092], [-0.966, 5.64, 19.121], [-3.352, 8.766, 18.986], [2.196, 8.052, 19.022], [-4.203, 3.189, 18.99], [-6.632, 6.441, 19.03]]}, "structure_relaxed_in_r2scan": {"lattice_angstrom": [[4.013, 8.027, 0.0], [-8.027, 4.013, 0.0], [0.926, 1.183, 35.143]], "species": ["Zr", "Zr", "Rh", "Rh", "Rh", "Rh", "Zr", "Zr", "Zr", "Rh", "Ge", "Ge", "Rh", "Rh", "Ge", "Rh", "Ge", "Ge", "Rh", "Ge", "Rh", "Rh", "Rh", "Ge", "Ge", "Ge", "Ge", "Ge", "Rh", "Ge", "Ge", "Ge", "Ge", "Ge", "Ge", "Ge", "Ge", "Ge", "Ge", "Ge", "Ge", "Ge", "Ge", "Ge", "Ge", "Ge", "Ge", "Ge", "Ge", "Ge", "Ge", "Ge", "Ge", "Ge", "Ge", "Ge", "Ge", "Ge", "Ge", "Ge", "Ge", "Ge", "Ge", "Ge", "Ge", "Ge", "Ge", "Ge", "Ge", "Ge", "Ge", "Ge", "Ge", "Ge", "Ge", "Ge", "Ge", "Ge", "Ge", "Ge", "Ge", "Ge", "Ge", "Ge", "Ge", "Ge", "Ge", "Ge", "Ge", "Ge", "Zr", "Zr", "Ge", "Ge", "Ge", "Ge", "Ge", "Ge", "Ge", "Ge", "Rh", "Rh", "Rh", "Rh", "Rh", "Rh", "Rh", "Rh", "Rh", "Rh", "Rh", "Rh", "Rh", "Rh", "Rh", "Zr", "Zr", "Zr", "Zr", "Zr", "Rh", "Rh", "Rh", "Rh", "Rh", "Rh", "Rh", "Rh", "Rh", "Rh", "Zr", "Zr", "Zr", "Zr", "Zr", "Rh", "Rh", "Rh", "Rh", "Rh", "Rh", "Rh", "Rh", "Rh", "Rh", "Rh", "Rh", "Rh", "Rh", "Rh"], "cartesian_positions_angstrom": [[2.546, 5.201, -14.464], [-6.314, 3.602, -14.337], [-5.94, 6.482, -14.335], [-2.744, 8.861, -14.271], [-3.561, 3.228, -14.213], [2.967, 8.034, -14.22], [0.003, 8.514, -14.245], [-3.12, 6.0, -14.19], [-0.705, 2.858, -14.195], [-0.202, 5.706, -14.001], [1.642, 6.967, -12.476], [-5.439, 7.522, -12.209], [-1.262, 10.126, -12.18], [-2.212, 1.58, -12.124], [0.181, 0.482, -12.094], [-5.3, 5.038, -12.1], [-2.619, 7.955, -12.043], [-3.284, 3.768, -11.901], [-4.175, 10.014, -11.903], [-0.682, 4.798, -11.741], [-0.399, 7.222, -11.339], [0.444, 2.71, -11.152], [-2.738, 5.787, -10.561], [0.037, 9.412, -10.232], [2.287, 6.194, -9.952], [-2.524, 10.242, -9.964], [-5.202, 5.954, -9.817], [-1.54, 2.07, -9.719], [-3.945, 8.231, -9.466], [1.339, 4.053, -9.264], [-1.596, 7.47, -9.097], [-2.19, 4.224, -8.671], [-6.05, 4.088, -8.415], [2.17, 8.055, -8.374], [-0.118, 4.096, -7.216], [0.008, 7.94, -7.172], [-4.067, 8.051, -7.147], [-4.017, 3.939, -7.078], [-7.963, 4.055, -6.92], [-0.015, 9.962, -5.7], [-4.026, 6.005, -5.72], [-3.999, 10.008, -5.648], [-0.009, 2.114, -5.679], [0.018, 6.005, -5.684], [2.007, 6.02, -4.257], [-2.007, 2.007, -4.257], [-2.007, 6.02, -4.257], [-2.007, 10.033, -4.257], [-6.02, 6.02, -4.257], [2.007, 8.027, -2.838], [-2.007, 4.013, -2.838], [-2.007, 8.027, -2.838], [-6.02, 4.013, -2.838], [-6.02, 8.027, -2.838], [-4.013, 8.027, -1.419], [0.0, 0.0, -1.419], [0.0, 4.013, -1.419], [0.0, 8.027, -1.419], [-4.013, 4.013, -1.419], [-4.013, 10.033, 0.0], [0.0, 2.007, 0.0], [0.0, 6.02, 0.0], [0.0, 10.033, 0.0], [-4.013, 6.02, 0.0], [-2.007, 6.02, 1.419], [-2.007, 10.033, 1.419], [-6.02, 6.02, 1.419], [2.007, 6.02, 1.419], [-2.007, 2.007, 1.419], [-2.007, 8.027, 2.838], [-6.02, 4.013, 2.838], [-6.02, 8.027, 2.838], [2.007, 8.027, 2.838], [-2.007, 4.013, 2.838], [0.0, 4.013, 4.257], [0.0, 8.027, 4.257], [-4.013, 4.013, 4.257], [-4.013, 8.027, 4.257], [0.0, 0.0, 4.257], [0.075, 6.07, 5.588], [-0.016, 10.028, 5.686], [-4.053, 5.971, 5.688], [-4.106, 10.065, 5.788], [0.017, 1.92, 5.82], [-1.513, 4.112, 7.782], [1.814, 6.883, 7.091], [-2.021, 10.578, 7.071], [-2.116, 1.517, 7.189], [-5.94, 5.117, 7.172], [-1.937, 6.355, 6.847], [-4.569, 10.415, 9.273], [-2.204, 7.214, 9.395], [0.178, 3.978, 9.703], [-0.192, 1.132, 9.694], [-2.925, 1.58, 9.703], [-5.437, 4.917, 9.683], [-4.969, 7.692, 9.65], [-2.598, 4.461, 9.925], [0.614, 6.8, 9.643], [-1.818, 10.021, 9.663], [-4.25, 3.195, 11.089], [-1.391, 2.767, 11.275], [2.22, 7.974, 11.212], [-0.6, 8.431, 11.177], [-6.618, 6.45, 11.174], [-3.836, 6.092, 11.236], [-0.964, 5.656, 11.282], [-7.014, 3.587, 11.201], [1.827, 5.234, 11.164], [-3.414, 8.864, 11.272], [-2.61, 4.417, 13.188], [-0.171, 1.182, 13.183], [-1.766, 10.048, 13.202], [0.627, 6.841, 13.212], [-5.015, 7.638, 13.203], [-3.004, 1.608, 13.283], [-2.192, 7.242, 13.274], [-5.413, 4.817, 13.282], [-4.603, 10.435, 13.267], [0.22, 4.016, 13.293], [-3.797, 6.02, 15.15], [1.808, 5.219, 15.148], [-0.579, 8.442, 15.153], [-7.004, 3.611, 15.155], [-1.397, 2.817, 15.144], [-0.989, 5.62, 15.145], [-3.4, 8.832, 15.157], [2.227, 8.035, 15.15], [-4.193, 3.218, 15.153], [-6.614, 6.426, 15.147], [-2.181, 7.208, 17.076], [-4.619, 10.439, 17.07], [-2.983, 1.604, 17.084], [-5.394, 4.833, 17.055], [0.199, 4.016, 17.081], [-2.576, 4.416, 17.094], [-4.999, 7.628, 17.065], [0.599, 6.828, 17.073], [-1.791, 10.013, 17.064], [-0.203, 1.219, 17.073], [-3.771, 6.021, 19.025], [1.759, 5.242, 19.012], [-0.589, 8.399, 19.061], [-7.001, 3.633, 18.955], [-1.369, 2.821, 19.083], [-0.962, 5.654, 19.123], [-3.366, 8.779, 18.998], [2.197, 8.053, 19.023], [-4.2, 3.204, 18.98], [-6.626, 6.44, 19.003]]}}, {"contact_face": "(100)", "contact_strains_percent": [2.1, 2.1], "area_angstrom2": 64.4, "formula": "Ge72Rh40Zr16", "electron_barrier_eV": 0.58, "hole_barrier_eV": 0.08, "interface_energy_J_per_m2": 0.17, "k_mesh": [4, 4, 1], "largest_force_eV_per_angstrom": 0.031, "relaxation_settled": true, "thickest_mixed_layer_angstrom": 0.0, "contact_atoms": 56, "contact_atoms_over_3.6_angstrom_from_the_semiconductors": 40, "structure_from_the_learned_potential": {"lattice_angstrom": [[8.027, 0.0, 0.0], [0.0, 8.027, 0.0], [-4.038, -2.021, 39.374]], "species": ["Rh", "Rh", "Rh", "Rh", "Rh", "Rh", "Rh", "Rh", "Zr", "Zr", "Zr", "Zr", "Rh", "Rh", "Rh", "Rh", "Ge", "Ge", "Ge", "Ge", "Ge", "Ge", "Ge", "Ge", "Ge", "Ge", "Ge", "Ge", "Ge", "Ge", "Ge", "Ge", "Ge", "Ge", "Ge", "Ge", "Ge", "Ge", "Ge", "Ge", "Ge", "Ge", "Ge", "Ge", "Ge", "Ge", "Ge", "Ge", "Ge", "Ge", "Ge", "Ge", "Ge", "Ge", "Ge", "Ge", "Ge", "Ge", "Ge", "Ge", "Ge", "Ge", "Ge", "Ge", "Ge", "Ge", "Ge", "Ge", "Ge", "Ge", "Ge", "Ge", "Ge", "Ge", "Ge", "Ge", "Ge", "Ge", "Ge", "Ge", "Ge", "Ge", "Ge", "Ge", "Ge", "Ge", "Ge", "Ge", "Rh", "Rh", "Rh", "Rh", "Zr", "Zr", "Zr", "Zr", "Rh", "Rh", "Rh", "Rh", "Rh", "Rh", "Rh", "Rh", "Zr", "Zr", "Zr", "Zr", "Rh", "Rh", "Rh", "Rh", "Rh", "Rh", "Rh", "Rh", "Rh", "Rh", "Rh", "Rh", "Zr", "Zr", "Zr", "Zr", "Rh", "Rh", "Rh", "Rh"], "cartesian_positions_angstrom": [[4.023, 8.035, -16.534], [8.036, 8.035, -16.534], [8.036, 4.021, -16.534], [4.023, 4.021, -16.533], [6.029, 2.014, -16.532], [2.016, 6.027, -16.532], [2.016, 2.014, -16.532], [6.029, 6.027, -16.532], [8.038, 2.015, -14.744], [4.026, 2.015, -14.744], [4.025, 6.029, -14.744], [8.039, 6.028, -14.744], [6.029, 4.021, -14.539], [2.016, 4.021, -14.539], [6.029, 8.034, -14.539], [2.016, 8.034, -14.539], [4.021, 4.021, -12.834], [8.035, 4.021, -12.834], [8.035, 8.034, -12.833], [4.021, 8.034, -12.833], [8.04, 6.027, -11.372], [4.027, 2.014, -11.372], [8.04, 2.014, -11.372], [4.026, 6.027, -11.373], [6.032, 2.014, -9.956], [6.032, 6.028, -9.956], [2.02, 2.015, -9.956], [2.02, 6.028, -9.956], [2.014, 4.021, -8.531], [6.028, 4.021, -8.531], [6.028, 8.034, -8.531], [2.014, 8.034, -8.531], [8.033, 8.03, -7.104], [8.033, 4.017, -7.104], [4.02, 4.017, -7.105], [4.02, 0.004, -7.105], [4.014, 6.023, -5.68], [4.014, 2.01, -5.68], [0.001, 6.023, -5.68], [0.001, 2.01, -5.68], [6.02, 2.007, -4.257], [6.02, 6.02, -4.257], [2.007, 2.007, -4.257], [2.007, 6.02, -4.257], [6.02, 4.013, -2.838], [6.02, 8.027, -2.838], [2.007, 4.013, -2.838], [2.007, 8.027, -2.838], [0.0, 0.0, -1.419], [0.0, 4.013, -1.419], [4.013, 0.0, -1.419], [4.013, 4.013, -1.419], [0.0, 2.007, 0.0], [0.0, 6.02, 0.0], [4.013, 2.007, 0.0], [4.013, 6.02, 0.0], [2.007, 6.02, 1.419], [2.007, 2.007, 1.419], [6.02, 6.02, 1.419], [6.02, 2.007, 1.419], [2.007, 8.027, 2.838], [2.007, 4.013, 2.838], [6.02, 8.027, 2.838], [6.02, 4.013, 2.838], [4.013, 4.013, 4.257], [4.013, 0.0, 4.257], [8.027, 4.013, 4.257], [8.027, 0.0, 4.257], [4.009, 6.02, 5.682], [4.009, 2.006, 5.682], [8.022, 6.019, 5.68], [8.022, 2.006, 5.68], [2.0, 2.003, 7.108], [6.015, 2.003, 7.108], [2.0, 6.016, 7.107], [6.015, 6.017, 7.108], [1.999, 8.022, 8.534], [2.0, 4.009, 8.534], [6.011, 4.009, 8.534], [6.011, 8.022, 8.534], [4.004, 8.017, 9.951], [8.018, 8.018, 9.95], [4.004, 4.004, 9.95], [8.017, 4.003, 9.949], [8.013, 6.01, 11.408], [3.999, 1.996, 11.409], [3.999, 6.01, 11.409], [8.013, 1.996, 11.41], [6.003, 6.009, 13.116], [1.99, 6.009, 13.116], [1.99, 1.996, 13.116], [6.003, 1.996, 13.116], [3.995, 8.017, 13.317], [8.007, 4.005, 13.316], [3.995, 4.002, 13.317], [8.008, 8.015, 13.317], [1.99, 8.016, 15.107], [1.989, 4.003, 15.107], [6.003, 8.016, 15.107], [6.003, 4.003, 15.107], [8.01, 1.997, 15.108], [3.997, 6.01, 15.109], [3.997, 1.997, 15.109], [8.01, 6.01, 15.11], [8.009, 4.005, 17.06], [8.009, 8.019, 17.06], [3.996, 4.006, 17.06], [3.996, 8.019, 17.06], [1.992, 6.011, 17.045], [1.992, 1.998, 17.045], [6.005, 6.011, 17.045], [6.005, 1.998, 17.045], [1.991, 4.004, 18.974], [1.991, 8.018, 18.974], [6.005, 4.004, 18.974], [6.005, 8.018, 18.974], [8.012, 6.012, 18.974], [8.012, 1.998, 18.974], [3.999, 6.012, 18.974], [3.999, 1.998, 18.974], [8.01, 4.007, 20.888], [8.01, 8.021, 20.888], [3.996, 4.008, 20.888], [3.997, 8.021, 20.888], [1.992, 6.013, 20.906], [1.992, 1.999, 20.906], [6.005, 6.013, 20.906], [6.005, 1.999, 20.906]]}, "structure_relaxed_in_r2scan": {"lattice_angstrom": [[8.027, 0.0, 0.0], [0.0, 8.027, 0.0], [-4.035, -2.023, 39.348]], "species": ["Rh", "Rh", "Rh", "Rh", "Rh", "Rh", "Rh", "Rh", "Zr", "Zr", "Zr", "Zr", "Rh", "Rh", "Rh", "Rh", "Ge", "Ge", "Ge", "Ge", "Ge", "Ge", "Ge", "Ge", "Ge", "Ge", "Ge", "Ge", "Ge", "Ge", "Ge", "Ge", "Ge", "Ge", "Ge", "Ge", "Ge", "Ge", "Ge", "Ge", "Ge", "Ge", "Ge", "Ge", "Ge", "Ge", "Ge", "Ge", "Ge", "Ge", "Ge", "Ge", "Ge", "Ge", "Ge", "Ge", "Ge", "Ge", "Ge", "Ge", "Ge", "Ge", "Ge", "Ge", "Ge", "Ge", "Ge", "Ge", "Ge", "Ge", "Ge", "Ge", "Ge", "Ge", "Ge", "Ge", "Ge", "Ge", "Ge", "Ge", "Ge", "Ge", "Ge", "Ge", "Ge", "Ge", "Ge", "Ge", "Rh", "Rh", "Rh", "Rh", "Zr", "Zr", "Zr", "Zr", "Rh", "Rh", "Rh", "Rh", "Rh", "Rh", "Rh", "Rh", "Zr", "Zr", "Zr", "Zr", "Rh", "Rh", "Rh", "Rh", "Rh", "Rh", "Rh", "Rh", "Rh", "Rh", "Rh", "Rh", "Zr", "Zr", "Zr", "Zr", "Rh", "Rh", "Rh", "Rh"], "cartesian_positions_angstrom": [[4.021, 8.034, -16.524], [8.035, 8.034, -16.524], [8.035, 4.021, -16.524], [4.021, 4.021, -16.524], [6.028, 2.014, -16.525], [2.015, 6.027, -16.525], [2.015, 2.014, -16.525], [6.028, 6.027, -16.525], [8.034, 2.014, -14.765], [4.021, 2.014, -14.765], [4.021, 6.027, -14.765], [8.035, 6.027, -14.765], [6.028, 4.021, -14.545], [2.014, 4.021, -14.545], [6.028, 8.034, -14.545], [2.015, 8.034, -14.545], [4.02, 4.02, -12.836], [8.033, 4.02, -12.836], [8.033, 8.034, -12.836], [4.02, 8.034, -12.836], [8.033, 6.026, -11.382], [4.02, 2.013, -11.383], [8.033, 2.013, -11.382], [4.02, 6.026, -11.383], [6.026, 2.011, -9.965], [6.026, 6.025, -9.965], [2.013, 2.011, -9.965], [2.013, 6.025, -9.965], [2.01, 4.018, -8.538], [6.024, 4.018, -8.538], [6.024, 8.031, -8.538], [2.01, 8.031, -8.538], [8.03, 8.029, -7.111], [8.03, 4.016, -7.111], [4.017, 4.016, -7.112], [4.017, 0.003, -7.112], [4.014, 6.022, -5.685], [4.014, 2.009, -5.685], [0.001, 6.022, -5.685], [0.001, 2.009, -5.685], [6.02, 2.007, -4.257], [6.02, 6.02, -4.257], [2.007, 2.007, -4.257], [2.007, 6.02, -4.257], [6.02, 4.013, -2.838], [6.02, 8.027, -2.838], [2.007, 4.013, -2.838], [2.007, 8.027, -2.838], [0.0, 0.0, -1.419], [0.0, 4.013, -1.419], [4.013, 0.0, -1.419], [4.013, 4.013, -1.419], [0.0, 2.007, 0.0], [0.0, 6.02, 0.0], [4.013, 2.007, 0.0], [4.013, 6.02, 0.0], [2.007, 6.02, 1.419], [2.007, 2.007, 1.419], [6.02, 6.02, 1.419], [6.02, 2.007, 1.419], [2.007, 8.027, 2.838], [2.007, 4.013, 2.838], [6.02, 8.027, 2.838], [6.02, 4.013, 2.838], [4.013, 4.013, 4.257], [4.013, 0.0, 4.257], [8.027, 4.013, 4.257], [8.027, 0.0, 4.257], [4.01, 6.019, 5.687], [4.01, 2.006, 5.687], [8.023, 6.019, 5.686], [8.023, 2.006, 5.686], [2.002, 2.003, 7.115], [6.016, 2.003, 7.115], [2.002, 6.016, 7.115], [6.016, 6.016, 7.115], [2.0, 8.023, 8.544], [2.0, 4.009, 8.544], [6.013, 4.009, 8.544], [6.013, 8.023, 8.544], [4.006, 8.019, 9.964], [8.019, 8.019, 9.964], [4.006, 4.006, 9.964], [8.019, 4.006, 9.964], [8.017, 6.012, 11.419], [4.003, 1.999, 11.418], [4.003, 6.012, 11.418], [8.017, 1.999, 11.418], [6.007, 6.012, 13.129], [1.994, 6.012, 13.129], [1.994, 1.998, 13.129], [6.007, 1.998, 13.129], [4.0, 8.018, 13.349], [8.013, 4.005, 13.349], [4.0, 4.005, 13.349], [8.013, 8.019, 13.349], [1.993, 8.018, 15.11], [1.993, 4.005, 15.11], [6.006, 8.018, 15.11], [6.006, 4.005, 15.11], [8.013, 1.998, 15.109], [4.0, 6.011, 15.109], [4.0, 1.998, 15.109], [8.013, 6.011, 15.109], [8.012, 4.004, 17.069], [8.012, 8.018, 17.069], [3.999, 4.004, 17.069], [3.999, 8.018, 17.069], [1.993, 6.011, 17.041], [1.993, 1.998, 17.041], [6.006, 6.011, 17.041], [6.006, 1.998, 17.041], [1.993, 4.004, 18.967], [1.993, 8.018, 18.967], [6.006, 4.004, 18.967], [6.006, 8.018, 18.967], [8.013, 6.011, 18.967], [8.013, 1.998, 18.967], [3.999, 6.011, 18.967], [3.999, 1.998, 18.967], [8.012, 4.004, 20.865], [8.012, 8.018, 20.865], [3.999, 4.004, 20.865], [3.999, 8.018, 20.865], [1.993, 6.011, 20.893], [1.993, 1.998, 20.893], [6.006, 6.011, 20.893], [6.006, 1.998, 20.893]]}}, {"contact_face": "(110)", "contact_strains_percent": [2.1, -3.7], "area_angstrom2": 64.4, "formula": "Ge63Rh45Zr15", "electron_barrier_eV": 0.66, "hole_barrier_eV": -0.01, "interface_energy_J_per_m2": 0.19, "depth_of_the_deepest_atom_whose_bonding_differs_from_the_bulks_angstrom": 4.4, "k_mesh": [6, 2, 1], "largest_force_eV_per_angstrom": 0.117, "relaxation_settled": true, "thickest_mixed_layer_angstrom": 3.3, "contact_atoms": 60, "contact_atoms_over_3.6_angstrom_from_the_semiconductors": 30, "structure_from_the_learned_potential": {"lattice_angstrom": [[4.013, 4.013, 0.0], [-8.027, 8.027, 0.0], [1.502, 0.189, 35.814]], "species": ["Rh", "Rh", "Rh", "Rh", "Rh", "Rh", "Zr", "Zr", "Zr", "Rh", "Rh", "Rh", "Ge", "Ge", "Rh", "Rh", "Rh", "Ge", "Rh", "Ge", "Ge", "Ge", "Ge", "Rh", "Ge", "Ge", "Ge", "Ge", "Ge", "Ge", "Ge", "Ge", "Ge", "Ge", "Ge", "Ge", "Ge", "Ge", "Ge", "Ge", "Ge", "Ge", "Ge", "Ge", "Ge", "Ge", "Ge", "Ge", "Ge", "Ge", "Ge", "Ge", "Ge", "Ge", "Ge", "Ge", "Ge", "Ge", "Ge", "Ge", "Ge", "Ge", "Ge", "Ge", "Ge", "Ge", "Ge", "Ge", "Ge", "Ge", "Ge", "Ge", "Ge", "Ge", "Ge", "Ge", "Ge", "Rh", "Rh", "Ge", "Ge", "Rh", "Rh", "Zr", "Zr", "Ge", "Zr", "Rh", "Rh", "Rh", "Rh", "Rh", "Rh", "Rh", "Rh", "Zr", "Zr", "Rh", "Zr", "Rh", "Rh", "Rh", "Rh", "Rh", "Rh", "Zr", "Zr", "Zr", "Rh", "Rh", "Rh", "Rh", "Rh", "Rh", "Rh", "Rh", "Rh", "Zr", "Zr", "Zr", "Rh", "Rh", "Rh"], "cartesian_positions_angstrom": [[-1.6, 10.277, -13.476], [-3.619, 8.269, -13.491], [3.737, 4.843, -13.376], [-1.005, 5.594, -13.351], [1.753, 2.889, -13.385], [1.014, 7.558, -13.491], [-3.898, 10.5, -12.079], [-1.286, 7.986, -12.128], [1.318, 5.309, -12.064], [-0.538, 3.161, -11.915], [-3.586, 6.357, -11.671], [-5.65, 8.339, -11.618], [0.207, 1.173, -10.902], [-2.322, 4.45, -11.327], [1.852, 3.087, -10.651], [-0.033, 8.054, -9.572], [-3.05, 8.522, -9.926], [-5.426, 6.316, -10.034], [-3.584, 11.409, -9.366], [-5.159, 9.482, -9.294], [-1.817, 3.036, -9.068], [-1.846, 6.392, -9.522], [2.03, 4.505, -8.71], [-3.858, 6.38, -8.059], [-4.332, 4.001, -7.11], [-5.722, 7.917, -7.544], [-0.047, 3.964, -7.334], [-8.124, 8.002, -6.94], [-2.763, 8.408, -7.402], [0.009, 2.082, -5.7], [-0.031, 5.954, -5.751], [-3.996, 5.996, -5.645], [-4.012, 9.907, -5.71], [-2.007, 10.033, -4.257], [2.007, 2.007, -4.257], [2.007, 6.02, -4.257], [-2.007, 6.02, -4.257], [-6.02, 8.027, -2.838], [2.007, 4.013, -2.838], [-2.007, 4.013, -2.838], [-2.007, 8.027, -2.838], [0.0, 8.027, -1.419], [-4.013, 8.027, -1.419], [4.013, 4.013, -1.419], [0.0, 4.013, -1.419], [-4.013, 6.02, 0.0], [-4.013, 10.033, 0.0], [0.0, 2.007, 0.0], [0.0, 6.02, 0.0], [2.007, 6.02, 1.419], [-2.007, 6.02, 1.419], [-2.007, 10.033, 1.419], [2.007, 2.007, 1.419], [-2.007, 4.013, 2.838], [-2.007, 8.027, 2.838], [-6.02, 8.027, 2.838], [2.007, 4.013, 2.838], [4.013, 4.013, 4.257], [0.0, 4.013, 4.257], [0.0, 8.027, 4.257], [-4.013, 8.027, 4.257], [-0.04, 1.997, 5.727], [-0.01, 6.03, 5.664], [-3.993, 6.026, 5.721], [-3.993, 10.022, 5.64], [-5.973, 9.976, 7.051], [-2.037, 10.002, 7.102], [-1.946, 6.058, 7.155], [1.911, 6.019, 7.172], [1.931, 3.902, 8.499], [-6.017, 7.978, 8.52], [-2.067, 4.069, 8.593], [-1.965, 8.071, 8.623], [-0.05, 0.246, 9.864], [-3.942, 5.03, 9.974], [0.235, 2.828, 10.08], [-4.205, 7.528, 10.144], [-1.621, 4.168, 11.011], [-1.995, 8.258, 11.103], [0.366, 5.682, 11.288], [-5.212, 10.597, 11.537], [-4.382, 8.565, 12.361], [0.821, 3.53, 12.396], [-6.384, 6.71, 12.507], [-1.029, 1.484, 12.557], [-1.932, 6.207, 12.61], [-3.809, 4.132, 12.71], [-6.763, 9.1, 13.854], [-4.735, 11.138, 13.896], [0.526, 5.817, 13.915], [-1.459, 3.817, 13.925], [-2.127, 8.429, 13.941], [-4.103, 6.404, 13.996], [-1.123, 1.43, 15.268], [-6.464, 6.766, 15.293], [0.897, 3.416, 15.317], [-4.473, 8.786, 15.355], [-3.79, 4.083, 15.421], [-1.774, 6.103, 15.515], [-1.426, 3.732, 16.758], [-4.148, 6.448, 16.782], [-6.813, 9.113, 16.717], [0.585, 5.738, 16.769], [-2.142, 8.464, 16.77], [-4.804, 11.127, 16.734], [-3.786, 4.087, 18.177], [-6.489, 6.789, 18.152], [-1.106, 1.408, 18.164], [-1.778, 6.095, 18.195], [-4.479, 8.791, 18.161], [0.901, 3.415, 18.163], [0.576, 5.746, 19.59], [-2.141, 8.453, 19.557], [-4.802, 11.119, 19.575], [-1.428, 3.737, 19.561], [-4.14, 6.451, 19.564], [-6.812, 9.116, 19.57], [-1.788, 6.111, 20.951], [-4.475, 8.799, 20.981], [0.916, 3.414, 21.006], [-3.797, 4.096, 20.95], [-6.471, 6.778, 20.963], [-1.108, 1.395, 21.043]]}, "structure_relaxed_in_r2scan": {"lattice_angstrom": [[4.013, 4.013, 0.0], [-8.027, 8.027, 0.0], [1.503, 0.202, 35.798]], "species": ["Rh", "Rh", "Rh", "Rh", "Rh", "Rh", "Zr", "Zr", "Zr", "Rh", "Rh", "Rh", "Ge", "Ge", "Rh", "Rh", "Rh", "Ge", "Rh", "Ge", "Ge", "Ge", "Ge", "Rh", "Ge", "Ge", "Ge", "Ge", "Ge", "Ge", "Ge", "Ge", "Ge", "Ge", "Ge", "Ge", "Ge", "Ge", "Ge", "Ge", "Ge", "Ge", "Ge", "Ge", "Ge", "Ge", "Ge", "Ge", "Ge", "Ge", "Ge", "Ge", "Ge", "Ge", "Ge", "Ge", "Ge", "Ge", "Ge", "Ge", "Ge", "Ge", "Ge", "Ge", "Ge", "Ge", "Ge", "Ge", "Ge", "Ge", "Ge", "Ge", "Ge", "Ge", "Ge", "Ge", "Ge", "Rh", "Rh", "Ge", "Ge", "Rh", "Rh", "Zr", "Zr", "Ge", "Zr", "Rh", "Rh", "Rh", "Rh", "Rh", "Rh", "Rh", "Rh", "Zr", "Zr", "Rh", "Zr", "Rh", "Rh", "Rh", "Rh", "Rh", "Rh", "Zr", "Zr", "Zr", "Rh", "Rh", "Rh", "Rh", "Rh", "Rh", "Rh", "Rh", "Rh", "Zr", "Zr", "Zr", "Rh", "Rh", "Rh"], "cartesian_positions_angstrom": [[-1.574, 10.283, -13.423], [-3.62, 8.257, -13.472], [3.747, 4.85, -13.379], [-1.053, 5.593, -13.313], [1.758, 2.864, -13.375], [1.01, 7.521, -13.529], [-3.898, 10.505, -12.087], [-1.281, 8.001, -12.124], [1.297, 5.278, -12.083], [-0.571, 3.183, -11.95], [-3.526, 6.397, -11.613], [-5.672, 8.373, -11.637], [0.183, 1.202, -10.93], [-2.443, 4.353, -11.372], [1.833, 3.066, -10.645], [-0.015, 8.088, -9.54], [-3.058, 8.539, -9.881], [-5.471, 6.35, -10.078], [-3.642, 11.43, -9.382], [-5.16, 9.499, -9.259], [-1.788, 3.041, -9.092], [-1.837, 6.432, -9.499], [2.052, 4.52, -8.715], [-3.908, 6.388, -8.073], [-4.395, 3.962, -7.064], [-5.769, 7.894, -7.592], [-0.02, 3.963, -7.346], [-8.158, 7.998, -6.923], [-2.812, 8.405, -7.375], [0.023, 2.081, -5.703], [-0.034, 5.929, -5.735], [-3.99, 5.936, -5.654], [-4.007, 9.919, -5.695], [-2.007, 10.033, -4.257], [2.007, 2.007, -4.257], [2.007, 6.02, -4.257], [-2.007, 6.02, -4.257], [-6.02, 8.027, -2.838], [2.007, 4.013, -2.838], [-2.007, 4.013, -2.838], [-2.007, 8.027, -2.838], [0.0, 8.027, -1.419], [-4.013, 8.027, -1.419], [4.013, 4.013, -1.419], [0.0, 4.013, -1.419], [-4.013, 6.02, 0.0], [-4.013, 10.033, 0.0], [0.0, 2.007, 0.0], [0.0, 6.02, 0.0], [2.007, 6.02, 1.419], [-2.007, 6.02, 1.419], [-2.007, 10.033, 1.419], [2.007, 2.007, 1.419], [-2.007, 4.013, 2.838], [-2.007, 8.027, 2.838], [-6.02, 8.027, 2.838], [2.007, 4.013, 2.838], [4.013, 4.013, 4.257], [0.0, 4.013, 4.257], [0.0, 8.027, 4.257], [-4.013, 8.027, 4.257], [-0.034, 1.991, 5.724], [-0.021, 6.035, 5.654], [-3.995, 6.024, 5.712], [-3.989, 10.018, 5.632], [-5.967, 9.979, 7.038], [-2.028, 10.005, 7.098], [-1.956, 6.049, 7.157], [1.901, 6.008, 7.154], [1.938, 3.904, 8.481], [-5.997, 7.986, 8.499], [-2.084, 4.045, 8.57], [-1.943, 8.067, 8.617], [-0.047, 0.276, 9.828], [-3.924, 5.031, 9.935], [0.238, 2.831, 10.061], [-4.188, 7.515, 10.14], [-1.619, 4.149, 11.01], [-1.974, 8.284, 11.1], [0.347, 5.684, 11.293], [-5.198, 10.626, 11.528], [-4.374, 8.601, 12.361], [0.827, 3.54, 12.398], [-6.381, 6.718, 12.526], [-1.034, 1.479, 12.57], [-1.95, 6.238, 12.589], [-3.797, 4.152, 12.71], [-6.747, 9.112, 13.818], [-4.752, 11.14, 13.883], [0.526, 5.81, 13.897], [-1.43, 3.827, 13.904], [-2.119, 8.439, 13.932], [-4.101, 6.426, 13.982], [-1.125, 1.421, 15.272], [-6.462, 6.784, 15.3], [0.891, 3.418, 15.328], [-4.459, 8.792, 15.361], [-3.781, 4.085, 15.405], [-1.773, 6.105, 15.503], [-1.433, 3.734, 16.761], [-4.147, 6.448, 16.794], [-6.81, 9.115, 16.722], [0.585, 5.754, 16.779], [-2.134, 8.47, 16.77], [-4.805, 11.129, 16.752], [-3.789, 4.092, 18.16], [-6.486, 6.792, 18.149], [-1.101, 1.409, 18.164], [-1.78, 6.096, 18.186], [-4.468, 8.786, 18.153], [0.9, 3.426, 18.157], [0.574, 5.764, 19.572], [-2.134, 8.46, 19.537], [-4.794, 11.113, 19.568], [-1.436, 3.748, 19.531], [-4.136, 6.447, 19.554], [-6.801, 9.124, 19.545], [-1.794, 6.123, 20.943], [-4.458, 8.793, 20.963], [0.917, 3.42, 20.983], [-3.807, 4.09, 20.934], [-6.465, 6.79, 20.95], [-1.117, 1.388, 21.016]]}}], "notes_on_the_results": {"notes": ["at hole barriers under 0.02 eV the Fermi level is inside r²SCAN's own valence band, whose holes may hold the barrier up", "in 2 of its 3 cells the two crystals have mixed, so the interface isn't abrupt: the barrier there is that of the mixed layer found, and not of the contact's own crystal and face, and the interface energy includes the heat of that reaction, as far as this thin cell and short search let it go", "the search could add or remove atoms at the chemical potentials given, as if from a reservoir, and the interface energy includes what that gained; had the two crystals been their only source, with pure elements left over, the same cells would give 0.35 J/m², or less if those elements reacted in turn"]}, "run_times": ["structure search with the learned potential PET-MAD, 3 runs (123 to 150 atoms): 748 to 1,573 s each on 16 vCPUs (AMD EPYC, Intel Xeon).", "r²SCAN relaxation in our DFT code, 3 runs (123 to 150 atoms): 109 to 158 s each on 16 vCPUs (AMD EPYC).", "r²SCAN single point in our DFT code (150 atoms): 501 s on 60 vCPUs (AMD EPYC).", "r²SCAN single point in our DFT code, 2 runs (123 to 128 atoms): 200 to 253 s each on 16 vCPUs (AMD EPYC)."]}